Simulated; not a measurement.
{"formula": "Y2ScSi2", "space_group": "P4/mbm", "property": "a calculation that gave no result", "of": {"calculation": "magnetocrystalline anisotropy", "settings": {"functional": "r2SCAN", "self-consistent": false}}, "method": {"name": "magnetocrystalline anisotropy, for the crystal as relaxed in r²SCAN", "program": "dft"}, "caution": "The crystal's structure or ground state is in some doubt; see the notes after the results.", "structure": {"cell": {"a": 7.253, "c": 4.243}, "sites": [["Y", "4g", 0.176, 0.676, 0], ["Sc", "2b", 0, 0, 0.5], ["Si", "4h", 0.3797, 0.8797, 0.5]], "relaxed_in": "r²SCAN", "starting_structure": "a calculated one from the Open Quantum Materials Database"}, "ground_state": {"method": "r²SCAN", "program": "dft", "energy_above_hull_meV_per_atom": 0, "magnetic_order": "ferromagnetic", "kind_of_order_is_decided_in_this_method": false}, "notes_on_the_results": {"notes": ["The anisotropy is not settled, since the spins' response to spin–orbit coupling could not be solved.", "The remaining notes are on the crystal's structure and ground state.", "The magnetic order is undecided, since a rougher run with opposed spins, which are slight within the atomic spheres, ended near or below parallel spins and wasn't followed up. DFT often gives a metal weak moments that the real one lacks, so this one's may not be real."]}, "run_times": {"this_calculation": ["r²SCAN single point with force-theorem magnetic anisotropy, stopped by an error (10 atoms, 225 k-points, spin-polarised): 28 s on 16 vCPUs (AMD EPYC)."]}}